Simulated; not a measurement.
{"formula": "Ta2CoP", "space_group": "Amm2", "property": "magnetic ground state among collinear orders", "method": {"name": "r²SCAN", "program": "dft", "known_error": "On metals of V to Ni other than oxides and halides in our tests, it told rightly whether a magnet has a net moment or is an antiferromagnet in 82 of 96, made strong magnets' net moments 14% too large on average, and gave moments to 13 of 22 that have no magnetic order. Its competing phases and elements may have used any of our builds. Put on one zero, their energies agreed within 0.13 meV per atom in nine of ten, but about one magnetic run in fifty ended in another state."}, "notes": ["The moments are spins alone, and a site's is that within a sphere whose radius is about 0.4 of its atom's shortest bond.", "The values with spin–orbit coupling rest on a further run, with no atom moved and the spins started along c. All the others leave it out.", "r²SCAN puts the magnetic metals Cr, Fe and Co too low in energy beside many of their compounds, so one that has been made can seem unstable, most of all where that element is among its competing phases.", "Plain r²SCAN's moments in the antiferromagnetic metals that we tested were about right where the measured ones are large, but 1 to 2 μB too high where those are about 2 μB or less. Plain r²SCAN also gives moments, small or large, to many metals that have no magnetic order."], "caution": "Some of these results are doubtful; see the notes after them.", "structure": {"cell": {"a": 3.479, "b": 3.461, "c": 9.438}, "sites": [["Ta", "2a", 0, 0, 0], ["Ta", "2b", 0.5, 0, 0.3076], ["Co", "2a", 0, 0, 0.7255], ["P", "2b", 0.5, 0, 0.5847]], "relaxed_in": "r²SCAN", "starting_structure": "a calculated one from the Alexandria database"}, "values": {"magnetic_order": "antiferromagnetic", "kind_of_order_is_decided_in_this_method": true, "net_moment_μB_per_formula_unit": 0.0, "site_moments_μB": {"Co": [0.48, -0.48]}, "with_spin_orbit": {"sizes_of_spin_moments_μB": {"Co": 0.37}}, "without_it_on_the_same_k_points": {"sizes_of_spin_moments_μB": {"Co": 0.38}}, "list_of_orders": [{"order": "the ground state's order (spins opposed in all of the bridged Co–Co pairs at 3.47 Å and none of the Co–Co pairs at 5.03 Å)", "energy_meV_per_magnetic_atom": -4.4}, {"order": "no moments", "energy_meV_per_magnetic_atom": 0}]}, "ground_state": {"method": "r²SCAN", "program": "dft", "energy_above_hull_meV_per_atom": 92}, "notes_on_the_results": {"notes": ["By their coarse meshes of k-points, the list's energies can be several meV off.", "Another structure of this formula, one from OQMD in space group P2_1/m, lies 70 meV per atom below the crystal.", "Spins are parallel out to 3.46 Å, and opposed in all of the Co–Co pairs at 3.48 Å and in all at 4.91 Å. The spins form alternating (100) layers, 3.5 Å apart. DFT often gives a metal weak moments that the real one lacks, so this one's may not be real.", "This is the lowest state found from nine collinear starts. The list's distances and energies, per Co, are from rougher runs with fewer k-points, on the structure relaxed from parallel spins. With the two compared states relaxed and with the full k-points, this state lies 4.1 meV per Co below the state without moments."]}}